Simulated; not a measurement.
{"formula": "Mg3HfZr", "space_group": "P6_3mc", "property": "optical response and colour of a metal", "method": {"name": "r²SCAN", "program": "dft", "known_error": "In our tests on 21 metals, its reflectance near 633 nm missed the measured one by 4 percentage points in the median, but by 19 to 28 in copper, TiN and AuAl₂, and in an earlier test by 38 in VN."}, "notes": ["The spectrum is that of independent particles, without local fields or spin–orbit coupling. The free electrons' damping isn't calculated, but taken as 0.1 eV. The transitions between bands are smeared by 0.1 eV, and their lifetimes, which would smooth peaks and dips, are left out.", "A reflectance is a flat surface's at normal incidence, and the colour is that of its mirror reflection in daylight. They and ε are means over polarisations. The film is free-standing and has that mean ε, and the sunlight is AM1.5G. The sphere is far smaller than the wavelength, and a value for a range is a mean over photon energy.", "The lowest plasmon is taken as the first energy at which ε₁ rises through zero with an ε₂ under 2, or under 5 if that zero is sharp. The strongest peak of energy loss can lie far higher. Over 8 eV ε₁ often grazes zero, so the plasmon can be many eV wide, and another zero could have counted. Its energy hasn't been tested against measurement."], "structure": {"cell": {"a": 3.072, "c": 27.074}, "sites": [["Mg", "2a", 0, 0, 0], ["Mg", "2b", "1/3", "2/3", 0.0987], ["Mg", "2b", "1/3", "2/3", 0.8012], ["Hf", "2b", "1/3", "2/3", 0.4011], ["Zr", "2a", 0, 0, 0.1991]], "relaxed_in": "r²SCAN", "starting_structure": "a calculated one from the Alexandria database"}, "values": {"unscreened_plasma_energy_of_free_electrons_eV": 3.64, "least_unscreened_plasma_energy_over_polarisations_eV": 2.68, "polarisation_of_plasmon_and_onset": "across c", "lowest_plasmon_eV": 13.71, "interband_onset_eV": null, "reflectance_percent": {"450 nm": 62, "550 nm": 65, "633 nm": 66, "650 nm": 67}, "permittivity_at_633_nm": {"ε1": -11, "ε2": 20}, "interband_ε2": {"0.5 eV": 126, "0.75 eV": 84, "1 eV": 55, "1.25 eV": 36, "1.5 eV": 27, "2 eV": 20, "3 eV": 11, "5 eV": 5.0}, "plasmonic_quality_−ε1/ε2_at_633_nm": 0.54, "colour_CIELAB": {"L*": 84, "a*": 0, "b*": 3, "C*": 3}, "sunlight_absorbed_by_an_opaque_piece_percent": 31, "daylight_through_a_10_nm_film_percent": 22, "width_of_hyperbolic_range_eV": 0.0, "absorption_of_a_small_sphere_in_water_um2_per_um3": {"400 to 700 nm": 15, "700 to 1350 nm": 3.7}, "mean_interband_ε2_from_800_to_2500_nm": 62}, "ground_state": {"method": "r²SCAN", "program": "dft", "energy_above_hull_meV_per_atom": 107, "magnetic_order": "none"}, "notes_on_the_results": {"notes": ["The free electrons' plasma energy is 3.64 eV (4.0 across c and 2.7 along c). The plasmon is given for light polarised across c, where the crystal conducts best. With the transitions between bands, the lowest plasmon lies at 13.71 eV, where that polarisation's ε₁ rises through zero and ε₂, with the free electrons' part, is 0.31.", "For light polarised across c, the ε₂ of the transitions between bands is already over 1 at 0.3 eV, the lowest energy that is looked at, so no onset is given. A clear window, in which it stays under 1 just above the plasmon, is looked for only where the plasmon lies under 5 eV.", "At 633 nm, depending on the polarisation, it reflects 69% across c and 61% along c, a contrast of 7 points by the unrounded values.", "The absorption of a small sphere of it in water has no strong, clear peak between 0.5 and 5 eV, but rises to 107 μm² per μm³ by 5 eV. The sphere's plasmon needs ε₁ near −3.5 and a small ε₂.", "From 0.39 eV to 0.82 eV, ε₁ is negative for one polarisation and positive for another. But to count as hyperbolic it has to be larger in size than ε₂ in both, and no such range is 0.05 eV wide. Within that stretch it comes nearest at 0.56 eV, where ε is −44 + 162i across c and 18 + 68i along c."]}, "run_times": {"this_property": ["r²SCAN single point with independent-particle optics (10 atoms, 392 k-points, 153 bands, k·p interpolation between the k-points): 7.3 min on 4 vCPUs (Intel Xeon)."]}}